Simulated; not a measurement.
{"material": "amorphous N₄₀Si₃₅H₂₅ at 2.062 g/cm³", "nominal_atomic_percent": {"H": 25.0, "N": 40.0, "Si": 35.0}, "how_its_cells_were_made": "Learned potentials (NEPs) cooled 6 melts of about 120 atoms (starting temperature 3800 to 4000 K) at 8.3 to 35 K/ps, at the stated density. Of several coolings of each, the amorphous one of lowest energy was annealed by the learned potential PET-MAD. The amorphous ones were 6 from the NEP fitted to PBEsol. VASP, in r²SCAN+rVV10 without spin, then relaxed each glass's atoms at 0 K. Springs hindered gas molecules from forming while it was hot. The density is an input. So fast a quench leaves far more dangling bonds than a real film has, and the composition may really crystallise or unmix.", "cell": "Number 6 of 6. One cell's values scatter about the glass's.", "atoms_in_the_cell": {"H": 30, "N": 48, "Si": 42}, "structure": {"method": "A learned potential's quench, last relaxed in r²SCAN+rVV10 by our DFT code.", "cubic_cell_side_angstrom": 11.487, "positions_angstrom": {"H": [[3.88, 4.5, 5.47], [7.99, 0.78, 6.95], [9.2, 9.83, 7.64], [5.04, 8.87, 3.89], [10.52, 8.25, 4.77], [1.01, 5.16, 9.27], [8.21, 8.73, 5.3], [1.57, 8.68, 4.05], [3.94, 5.96, 8.44], [8.84, 8.8, 9.78], [3.26, 3.62, 1.28], [6.52, 0.91, 2.17], [2.74, 3.81, 10.47], [6.28, 2.7, 4.66], [5.66, 9.14, 1.68], [6.39, 7.61, 0.25], [7.79, 6.78, 2.03], [10.08, 0.6, 3.98], [4.58, 10.84, 10.95], [0.26, 10.54, 2.52], [6.74, 0.81, 10.17], [5.24, 0.26, 5.65], [3.84, 8.88, 11.46], [6.75, 7.53, 9.38], [10.88, 8.6, 0.25], [11.03, 10.61, 5.6], [5.51, 11.23, 2.86], [4.12, 8.55, 8.14], [8.8, 6.71, 4.11], [6.91, 2.75, 8.5]], "N": [[11.43, 6.07, 11.38], [6.04, 5.06, 0.96], [10.08, 2.42, 6.6], [3.5, 9.79, 5.9], [7.84, 3.14, 8.26], [10.6, 7.65, 8.2], [8.31, 6.09, 10.96], [9.99, 5.09, 1.62], [8.29, 5.87, 8.04], [1.32, 3.24, 7.18], [0.69, 3.56, 1.02], [10.98, 10.32, 9.52], [9.75, 2.4, 1.51], [4.01, 3.31, 8.26], [6.11, 4.95, 9.6], [1.19, 8.1, 9.92], [2.28, 7.94, 4.12], [0.83, 10.92, 3.27], [1.05, 5.77, 2.71], [2.18, 1.22, 1.48], [3.15, 0.94, 7.08], [10.13, 3.77, 10.55], [8.17, 4.2, 5.62], [10.56, 5.07, 6.77], [1.41, 5.46, 5.5], [1.2, 5.68, 8.42], [3.91, 6.32, 2.49], [0.49, 0.9, 8.17], [0.78, 1.38, 5.32], [5.84, 5.01, 6.9], [6.85, 1.37, 1.33], [10.68, 4.03, 4.13], [1.71, 10.45, 11.3], [9.39, 1.41, 9.21], [0.09, 1.24, 10.97], [4.04, 6.98, 5.6], [5.0, 11.31, 0.26], [3.28, 10.17, 2.13], [3.13, 0.69, 4.18], [5.02, 2.65, 10.88], [2.69, 1.22, 9.92], [1.87, 3.26, 3.54], [1.74, 7.92, 1.21], [6.01, 5.3, 4.07], [1.79, 7.87, 7.05], [2.19, 10.25, 8.52], [7.64, 3.13, 11.21], [8.03, 3.5, 2.9]], "Si": [[9.7, 3.77, 2.67], [3.78, 0.02, 5.69], [9.21, 7.64, 5.18], [9.79, 5.32, 11.39], [7.38, 6.2, 9.49], [10.93, 2.66, 0.25], [5.93, 1.2, 11.35], [7.03, 3.91, 4.24], [3.93, 8.5, 4.76], [4.99, 5.51, 5.42], [7.49, 4.63, 7.13], [1.73, 0.7, 11.36], [11.37, 0.13, 4.55], [0.21, 5.19, 1.36], [9.68, 6.53, 7.21], [2.38, 0.01, 2.77], [2.09, 2.94, 1.83], [3.03, 2.71, 6.9], [1.13, 9.78, 9.81], [2.28, 6.92, 5.67], [0.51, 7.65, 11.47], [2.19, 0.46, 8.4], [0.77, 4.83, 7.02], [8.85, 1.79, 7.6], [6.1, 4.02, 11.1], [2.66, 9.32, 0.76], [0.25, 1.93, 6.84], [0.9, 4.64, 4.01], [8.02, 2.57, 1.39], [8.77, 2.92, 9.94], [4.88, 4.89, 2.5], [3.59, 2.72, 9.91], [10.9, 0.59, 9.49], [4.96, 10.44, 1.73], [2.95, 9.13, 7.44], [0.82, 7.33, 8.42], [2.4, 6.89, 2.51], [2.28, 2.11, 4.74], [4.89, 4.84, 8.33], [7.09, 6.43, 0.79], [9.86, 3.92, 5.68], [9.88, 9.17, 8.79]]}}, "density": {"method": "It's an input.", "g_per_cm3": 2.06}, "pressure": {"method": "The static pressure at that density, in r²SCAN+rVV10 by our DFT code.", "known_error": "It was within 1.5 GPa of VASP's in 19 films. It depends on the quench, and isn't a prediction of a deposited film's stress.", "gpa": -2.4}, "thermal_conductivity": {"method": "Calculated by the harmonic theory of Allen and Feldman, in r²SCAN+rVV10 without spin, by our plane-wave PAW DFT code. That relaxed the cell's atoms again at its volume, to 0.003 eV/Å, and found its force constants by perturbation theory, at 500 eV and the k-point (¼, ¼, ¼). They were interpolated to 4×4×4 wavevectors, with the long-ranged forces of the Born charges. A mode's diffusivity sums its couplings to the others by the heat flux, and we gave that sum's delta function a Gaussian's standard deviation of 1.8 meV, which is four spacings of the lower half of the modes. The modes have Bose–Einstein statistics, and the structure is frozen at every temperature. Anharmonicity, the long free paths of sound waves, any electrons' heat and a film's interfaces are left out.", "known_error": "It failed its check, and can read far too low. For 17 films of silicon nitride, silicon and carbon at room temperature, it gave a median 0.7 of the measured value, and 0.4 to 1.0 for eight in ten. It told them apart no better than one constant does. Hydrogenated silicon came out at a third of the measured value, and a bulk diamond-like carbon at under a tenth. Three carbon films read 0.8 to 1.5 at room temperature, and 0.4 to 0.9 at 100 K.", "at_300_k_w_per_m_k": 0.753, "along_x_y_and_z_at_300_k_w_per_m_k": [0.626, 0.74, 0.894], "by_temperature_w_per_m_k": {"100 K": 0.311, "150 K": 0.472, "200 K": 0.592, "250 K": 0.683, "300 K": 0.753, "400 K": 0.851, "500 K": 0.912, "600 K": 0.952}}, "dielectric_response": {"method": "Perturbation theory in r²SCAN+rVV10 by our DFT code, on a shifted 2×2×2 mesh, with the ions' part from the harmonic modes at Γ. One soft mode can dominate that part in a cell.", "known_error": "These weren't checked against measurements, and defect levels in a quenched cell's gap can inflate them. In 16 cells the electronic constant was a median 7% above that of a method in VASP, and the static one 11%.", "electronic_dielectric_constant": 3.37, "static_dielectric_constant": 5.64, "mean_born_charges_e": {"H": -0.27, "N": -2.27, "Si": 2.78}}, "run_times": ["r²SCAN+rVV10 relaxation, perturbation theory with a field and Allen–Feldman sums in our DFT code (120 atoms): 931 s on 16 vCPUs (AMD EPYC)."]}